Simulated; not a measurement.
{"formula": "La4Ag3Au", "space_group": "Pmm2", "property": "relaxed structure and formation energy", "method": {"name": "r²SCAN", "program": "dft", "known_error": "On alloys and other crystals with few anions or none in our tests, it missed measured formation enthalpies by 0.05 eV per atom and volumes by 1.5% on average. Its competing phases and elements may have used any of our builds. Put on one zero, their energies agreed within 0.13 meV per atom in nine of ten, but about one magnetic run in fifty ended in another state."}, "notes": ["A learned potential took the relaxation's first steps, and DFT finished it. No distortion of lower symmetry was looked for, except any that an order of spins or orbitals brings, so the crystal may be unstable against one.", "The values with spin–orbit coupling rest on a further run, with no atom moved. All the others leave it out.", "The hull is built from a list of measured and predicted phases of these elements, in the same method. Most of those were relaxed by a learned potential and then loosely by DFT, which in a few left the potential's cell as it was.", "In our tests the cohesive energies of 22 transition metals missed by 0.4 eV per atom on average, and a compound carries its elements' errors in proportion.", "The states at the Fermi level are averaged over about 0.1 eV.", "A label such as La1 counts that element's sites, in the structure's order.", "The formation energy is relative to double hcp La, fcc Ag and fcc Au."], "structure": {"cell": {"a": 4.006, "b": 4.901, "c": 11.605}, "sites": [["La", "1a", 0, 0, 0], ["La", "1b", 0, 0.5, 0.2687], ["La", "1c", 0.5, 0, 0.4984], ["La", "1d", 0.5, 0.5, 0.7773], ["Ag", "1a", 0, 0, 0.7147], ["Ag", "1b", 0, 0.5, 0.5591], ["Ag", "1c", 0.5, 0, 0.2162], ["Au", "1d", 0.5, 0.5, 0.0536]], "relaxed_in": "r²SCAN", "before_relaxation": {"source": "a calculated one from the Alexandria database", "space_group": "Pmm2", "cell": {"a": 3.994, "b": 4.946, "c": 11.605}, "sites": [["La", "1a", 0, 0, 0], ["La", "1b", 0, 0.5, 0.2736], ["La", "1c", 0.5, 0, 0.498], ["La", "1d", 0.5, 0.5, 0.7817], ["Ag", "1a", 0, 0, 0.7161], ["Ag", "1b", 0, 0.5, 0.5616], ["Ag", "1c", 0.5, 0, 0.2178], ["Au", "1d", 0.5, 0.5, 0.0571]]}}, "values": {"formation_energy_eV_per_atom": -0.418, "energy_above_hull_meV_per_atom": 9, "cohesive_energy_eV_per_atom": 3.89, "band_gap_eV": 0.0, "states_at_fermi_level_per_eV_per_atom": 0.7, "unenhanced_sommerfeld_coefficient_mJ_per_K2_per_mol_of_atoms": 1.65, "density_g_per_cm3": 7.84, "volume_Å3_per_atom": 28.48, "magnetic_order": "none", "formation_energy_with_spin_orbit_eV_per_atom": -0.427, "band_gap_with_spin_orbit_eV": 0.0, "states_at_fermi_level_with_spin_orbit_per_eV_per_atom": 0.7, "dimensions_of_bonding": 3, "is_polar": true, "nearest_neighbours_Å": {"Ag–Ag": 3.04, "Ag–Au": 3.09, "La–Au": 3.2, "La–Ag": 3.21}, "neighbours": {"La1": "3 Ag (2 at 3.21 and 1 at 3.31 Å), 4 Au at 3.23 Å and 8 La (2 at 3.97, 2 at 4.01 and 4 at 4.09 Å)", "La2": "2 Au at 3.20 Å, 5 Ag (4 at 3.22 and 1 at 3.37 Å) and 4 La (2 at 3.97 and 2 at 4.01 Å)", "La3": "7 Ag (2 at 3.21, 4 at 3.24 and 1 at 3.27 Å) and 8 La (2 at 4.01, 2 at 4.06 and 4 at 4.14 Å)", "La4": "1 Au at 3.21 Å, 6 Ag (2 at 3.23 and 4 at 3.25 Å) and 8 La (2 at 4.01, 2 at 4.06 and 4 at 4.09 Å)", "Ag1 and Ag2": "2 Ag at 3.04 Å and 7 La at 3.21 to 3.37 Å", "Ag3": "2 Au at 3.09 Å and 7 La (2 at 3.21, 4 at 3.22 and 1 at 3.27 Å)", "Au": "2 Ag at 3.09 Å and 7 La (2 at 3.20, 1 at 3.21 and 4 at 3.23 Å)"}, "lowest_mixture_of_other_formulas": [{"formula": "La2AgAu", "space_group": "P2_1/m", "share_of_atoms": 0.5, "formation_energy_eV_per_atom": -0.585, "structure_is_from": "OQMD"}, {"formula": "LaAg", "space_group": "Pnma", "share_of_atoms": 0.5, "formation_energy_eV_per_atom": -0.268, "structure_is_by_analogy": true}], "energy_above_that_mixture_meV_per_atom": 9}, "notes_on_the_results": {"notes": ["Another structure of this formula, one from OQMD in space group Pm, lies 9 meV per atom below the crystal. That structure has a formation energy of −0.427 eV per atom and 28.3 Å³ per atom, and is listed with 8 atoms in its primitive cell. On its own mesh of k-points, that structure's gap is zero in r²SCAN.", "No lower state came from starting with parallel or opposed spins. The first, coarse run had moments, which died in the relaxation."]}, "run_times": {"relaxation_and_ground_state": ["The learned potential PET-MAD, first guess at the structure, which DFT may not use (8 atoms): 12 s on 4 vCPUs (AMD EPYC).", "r²SCAN single point, 11 runs (8 atoms): from 26 s (180 k-points, light settings) to 85 s (189 k-points, spin-polarised, light settings) on 4 vCPUs (Intel Xeon), summing to 10 min.", "r²SCAN single point, 2 runs (16 atoms, spin-polarised, light settings): 69 s (90 k-points) and 75 s (96 k-points) on 16 vCPUs (Intel Xeon).", "r²SCAN relaxation, 2 runs (8 atoms, 168 k-points, spin-polarised): 85 s (7 steps) and 4.6 min (8 steps) on 16 vCPUs.", "r²SCAN single point with band energies (8 atoms, 210 k-points, bands at 183 k-points): 34 s on 16 vCPUs (Intel Xeon).", "r²SCAN single point with density of states (8 atoms, 108 k-points, 864-point k-mesh for the density of states): 20 s on 16 vCPUs (Intel Xeon).", "r²SCAN+SOC single point with density of states (8 atoms, 108 k-points, 864-point k-mesh for the density of states): 67 s on 16 vCPUs (Intel Xeon).", "Together these used 3.5 vCPU-hours."]}}